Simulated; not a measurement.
{"formula": "Y(OH)3", "space_group": "P6_3/m", "property": "Raman spectrum", "method": {"name": "harmonic modes at Γ, from force constants, Born charges and Raman tensors by perturbation theory in r²SCAN, with Placzek's formula for a powder's areas at 532 nm and 300 K, off resonance", "program": "The DFT code, with our own scripts for the modes, their symmetries and their areas", "known_error": "In our tests on 40 insulators, half of 110 measured Raman lines were met within 1.4%, and nine in ten within 7%; the line of largest area was the one that is measured strongest in 8 of 10 crystals (whose spectra we took from memory), and no efficiency was set against a measured one."}, "notes": ["Strongest means of largest area. Widths aren't calculated, and a narrow line may stand taller.", "Only a few kinds of bond are examined in naming a mode's motion, so it may also stretch others.", "The remaining notes are on the crystal's structure and ground state.", "The gap in r²SCAN is typically 20 to 30% too narrow, by our tests."], "caution": "The crystal's structure or ground state is in some doubt; see the notes after the results.", "values": {"lines_allowed_by_symmetry": 11, "strongest_line_cm-1": 3788, "strongest_line_percent_of_area": 44, "strongest_line_efficiency_1e-9_per_cm_per_sr": 160, "total_efficiency_1e-9_per_cm_per_sr": 360, "lines": [{"frequency_cm-1": 176, "symmetry": "E2g", "area_percent_of_strongest": 5, "kinetic_energy_and_motion": "Y 88%"}, {"frequency_cm-1": 239, "symmetry": "E1g", "area_percent_of_strongest": 2, "kinetic_energy_and_motion": "O 92%; shifts OH groups"}, {"frequency_cm-1": 295, "symmetry": "E2g", "area_percent_of_strongest": "<1", "kinetic_energy_and_motion": "O 86%; shifts OH groups"}, {"frequency_cm-1": 317, "symmetry": "Ag", "area_percent_of_strongest": 10, "kinetic_energy_and_motion": "O 95%; shifts OH groups"}, {"frequency_cm-1": 395, "symmetry": "E2g", "area_percent_of_strongest": 9, "kinetic_energy_and_motion": "O 87%; shifts OH groups"}, {"frequency_cm-1": 415, "symmetry": "Ag", "area_percent_of_strongest": 12, "kinetic_energy_and_motion": "O 96%; shifts OH groups"}, {"frequency_cm-1": 480, "symmetry": "E1g", "area_percent_of_strongest": 60, "kinetic_energy_and_motion": "H 92%; turns OH groups"}, {"frequency_cm-1": 741, "symmetry": "Ag", "area_percent_of_strongest": 12, "kinetic_energy_and_motion": "H 96%; turns OH groups"}, {"frequency_cm-1": 751, "symmetry": "E2g", "area_percent_of_strongest": 1, "kinetic_energy_and_motion": "H 85%; turns OH groups"}, {"frequency_cm-1": 3788, "symmetry": "Ag", "area_percent_of_strongest": 100, "kinetic_energy_and_motion": "H 94%; stretches O–H"}, {"frequency_cm-1": 3797, "symmetry": "E2g", "area_percent_of_strongest": 15, "kinetic_energy_and_motion": "H 94%; stretches O–H"}], "optical_modes_by_where_symmetry_allows_them": {"Raman": "4Ag + 2E1g + 5E2g", "infrared": "2Au + 4E1u", "neither Raman nor infrared": "3Bg + 4Bu + 2E2u"}, "mean_electronic_permittivity": 3.13}, "structure": {"cell": {"a": 6.28, "c": 3.532}, "sites": [["Y", "2c", "1/3", "2/3", 0.25], ["O", "6h", 0.396, 0.0846, 0.25], ["H", "6h", 0.2767, 0.1381, 0.25]], "relaxed_in": "r²SCAN", "starting_structure": "a measured one from the Crystallography Open Database"}, "ground_state": {"method": "r²SCAN", "program": "dft", "energy_above_hull_meV_per_atom": 0, "magnetic_order": "none"}, "notes_on_the_results": {"notes": ["In the vibration at 3788 cm⁻¹, with the largest move of an atom taken as 0.1 Å, the first-order changes of length include +0.11 Å for O–H (0.96 Å long).", "A separate calculation of its harmonic spectrum, by frozen waves, found no imaginary mode at its own wavevectors.", "The remaining notes are on the crystal's structure and ground state.", "Learned potentials relaxed some other structures of this formula and put them higher, and DFT didn't calculate them, so one may still be lower."]}, "run_times": {"this_property": ["r²SCAN DFPT Γ-point phonons, permittivity and Born charges with their ground state (14 atoms, 112 k-points, further k-points of its own for the field's response): 14 s on 16 vCPUs (AMD EPYC).", "r²SCAN DFPT Raman tensors and χ⁽²⁾ with their ground state (14 atoms, 45 k-points, 112-point k-mesh for the density and further k-points of its own for the field's response): 16 s on 16 vCPUs (Intel Xeon).", "Together these used 8.0 vCPU-minutes."]}}